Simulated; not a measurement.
{"formula": "CoSbS", "space_group": "Pbca", "property": "a calculation that gave no result", "of": {"calculation": "the study of a defect in HSE06", "settings": {"put": "vacancy", "on": "Sb"}}, "method": {"name": "the study of a defect in HSE06, for the crystal as relaxed in r²SCAN", "program": "VASP 6.6.1"}, "caution": "The crystal's structure or ground state is in some doubt; see the notes after the results.", "structure": {"cell": {"a": 5.845, "b": 5.924, "c": 11.669}, "sites": [["Co", "8c", 0.0152, 0.1801, 0.1401], ["Sb", "8c", 0.1297, 0.1916, 0.9305], ["S", "8c", 0.1254, 0.5563, 0.1859]], "relaxed_in": "r²SCAN", "starting_structure": "a calculated one from the Materials Project"}, "ground_state": {"method": "r²SCAN", "program": "our DFT code", "energy_above_hull_meV_per_atom": 50, "magnetic_order": "none"}, "notes_on_the_results": {"notes": ["Not enough of the hybrid's runs finished soundly to give an energy.", "The remaining notes are on the crystal's structure and ground state.", "The crystal lies 50 meV per atom above another structure of this formula, a measured one (COD 9004094) in space group Pbca too but with its atoms arranged differently.", "In r²SCAN, a gap as narrow as this crystal's is often half the real one, or less."]}, "run_times": {"this_calculation": ["Our DFT code, r²SCAN single point (24 atoms, 24 k-points): 30 s on 4 vCPUs (Intel Xeon).", "Our DFT code, HSE06 single point with band energies (24 atoms, 75 k-points, bands at 8 k-points): 9.8 min on 32 vCPUs (Intel Xeon).", "Our DFT code, HSE06 single point (24 atoms, 75 k-points): 4.2 min on 32 vCPUs (Intel Xeon).", "Our DFT code, r²SCAN single point with band energies (24 atoms, 75 k-points, bands at 4 k-points): 44 s on 4 vCPUs (Intel Xeon).", "Our DFT code, r²SCAN DFPT Γ-point phonons, permittivity and Born charges with their ground state (24 atoms, 100 k-points, further k-points of its own for the field's response): 8.1 min on 16 vCPUs (Intel Xeon).", "pydefect, finite-size charge corrections, 29 runs: 2 to 4 s each on 4 vCPUs, summing to 73 s."]}}